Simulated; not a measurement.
{"formula": "Sc2Pt4GaAl", "space_group": "P-3m1", "property": "surface energy and work function", "of": {"face": "(1 0 -1 0)", "termination": "half a plane of GaAl, with ScPt2 at 1.23 Å beneath it as cut"}, "method": {"name": "r²SCAN on a slab", "program": "dft", "known_error": "In our r²SCAN tests, work functions were 0.2 eV too low on average and up to 0.7 (37 faces of 16 crystals), and five elements' mean surface energies within 21% of measurement; compounds' are untested."}, "notes": ["The surface stress is rough: in our test on one face of a metal, it went from 0.8 to 1.9 N/m with the mesh and the thickness.", "The cut leaves half of one plane on each side, and a face that ends in a whole plane can have very different values.", "The slab is bare and stoichiometric. A learned potential (PET-OMat) chose its cut and starting positions, from which r²SCAN relaxed it. A reconstruction may have been missed, and no other thickness was tried.", "The values leave out spin–orbit coupling."], "structure": {"cell": {"a": 4.247, "c": 8.71}, "sites": [["Sc", "2d", "1/3", "2/3", 0.2489], ["Pt", "2d", "1/3", "2/3", 0.5886], ["Pt", "2d", "1/3", "2/3", 0.9096], ["Ga", "1a", 0, 0, 0], ["Al", "1b", 0, 0, 0.5]], "relaxed_in": "r²SCAN", "starting_structure": "a calculated one from the Open Quantum Materials Database", "slab": {"atoms": 48, "thickness_A": 11.0, "surface_cell": {"a": 8.49, "b": 8.71, "gamma": 90.0}}}, "values": {"surface_energy_J_per_m2": 1.71, "work_function_eV": 4.14, "tensile_surface_stress_averaged_over_directions_N_per_m": 0.9, "outer_atoms_move_out_from_slab_middle_A": {"Ga": -0.1, "Al": -0.23}}, "ground_state": {"method": "r²SCAN", "program": "dft", "energy_above_hull_meV_per_atom": 15, "magnetic_order": "none"}, "notes_on_the_results": {"notes": ["The cut breaks 10.8 Sc–Pt (2.81 to 2.83 Å), 8.1 Pt–Al (2.57 Å), 8.1 Pt–Ga (2.58 Å), 8.1 Sc–Al (3.29 Å), 8.1 Sc–Ga (3.27 Å) and 5.4 Pt–Pt (2.90 to 2.91 Å) bonds per nm², for the two new faces together.", "Another cut of this face gives 1.68 J/m², as the mean of its two sides.", "Another cut of this face gives 1.67 J/m², as the mean of its two sides."]}, "run_times": {"this_property": ["The learned potential PET-OMat, first guess at the structure, which DFT may not use (8 atoms): 6 s on 4 vCPUs (Intel Xeon).", "The learned potential PET-OMat, screening and relaxations of candidate slabs, 4 runs (at most 112 atoms): from 23 s (1 face) to 3.9 min (12 faces) on 16 vCPUs, summing to 6.2 min.", "r²SCAN relaxation in a fixed cell, 7 runs (cell with vacuum): from 23 s (16 atoms, 81 k-points, 4 steps) to 3.4 min (48 atoms, 25 k-points, 5 steps) on 16 vCPUs, summing to 12 min.", "r²SCAN single point, 13 runs: from 10 s (16 atoms, 169 k-points, cell with vacuum) to 3.2 min (48 atoms, 52 k-points, cell with vacuum) on 16 vCPUs, summing to 16 min.", "r²SCAN single point (8 atoms, 1,352 k-points): 31 s on 4 vCPUs (Intel Xeon).", "Together these used 9.3 vCPU-hours.", "These runs were for 7 cuts of its faces together."]}}